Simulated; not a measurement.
{"subject": "A step of wet etching: the Si–H bond of SiH₂(SiH₃)–H, attacked in water by peracetic acid with HF, as an oxidant, with 3 further water molecules", "context": "The cluster is a free molecule that stands for one site of silicon, with no lattice to hold it. The etchant is met in mixtures of HF, H₂O₂ and acetic acid. Clusters and etchants are crossed systematically, so this needn't be a workable etch, and one step's rate isn't a film's etch rate.", "cluster_smiles": "[SiH3][SiH2:1][H:2]", "etchant_smiles": "[OH:3][O:4]C(C)=O.F", "numbered_atoms": "1 is the centre, 2 leaves it, and 3 or an atom like it attacks, and parts from 4. Protons on N, O, S and halogens are free to move, so the names are of the starting forms.", "total_charge": 0, "method": {"search": "A learned potential (OrbMol-v2), with a correction for the solvent that we fitted to DFT, searched at random for the complexes, intermediates and saddles, with protons passing directly or by way of the other molecules. It kept only paths on which the named etchant breaks the named bond, though a water may bind the centre too, and which leave the cluster's other bonds whole. So an attack by another of the molecules, on another bond or on a capping group may be faster. Most of that search ran on a quicker network that we taught to copy the potential, which then refined the lowest. A further search sought only a 1,2-shift, in which the oxidant's O binds one end of the bond, and the other end moves on to it as the oxidant splits. All structures are closed shells, so no path by way of radicals, or of the solid's own electrons and holes, was searched.", "structures_and_vibrations": "B3LYP-D4 in PySCF, in a C-PCM continuum of water with SMD's radii (but at least 2 Å for metals), then converged the lowest candidates, followed each saddle downhill to both its ends by relaxations in short steps, and gave the vibrations, by differences of its forces. Its basis is def2-SVP on H to F, and def2-TZVP on heavier atoms without the main groups' f functions, with diffuse functions on N, chalcogens and halogens. Every structure, vibration and energy here is from DFT or beyond. ", "energies": "Final energies are single points by PySCF, in the def2-TZVPD basis with density fitting, in SMD's continuum of water at 25 °C, with SMD18's radii for Br and I and at least 2 Å for each metal. Elements past Kr have def2's scalar-relativistic core potentials, and there is no other relativity, no spin–orbit coupling and no counterpoise correction. The second continuum is C-PCM, with 1.2 times the van der Waals radii (1.32 Å for H, and at least 2.4 Å for metals) and no surface tensions. The values in a vacuum are on the same structures. There most ions with two or more negative charges don't bind their last electrons, which only the basis holds in. CCSD(T) is a composite estimate of its basis limit in a vacuum, with ωB97M-V's solvation energy added: Hartree–Fock in quadruple zeta, MP2's correlation extrapolated from triple and quadruple zeta (both by PySCF), and Psi4's DLPNO-CCSD(T) less its local MP2 in triple zeta, with its normal cut-offs, but for a tight one on pairs and looser ones on triples. The bases are jun-cc-pV(n+d)Z for H, B to F and Al to Cl, cc-pwCVnZ for the d block, and aug-cc-pwCVnZ less its highest diffuse shell for the heavier p block, with core potentials from Cu on. The d block's outer cores and the heavier p block's d shells are correlated, and other cores are frozen. On 14 small reactions of ours, the local approximation was 0.014 eV (0.6% of their mean size) from canonical CCSD(T) on average, and at most 0.04 eV (3%), and bound every complex a little too weakly.", "charges_and_bond_orders": "Charges, Wiberg's bond orders (both in intrinsic atomic orbitals) and frontier levels are ωB97M-V's in SMD. Atoms are numbered by their lines in that point's own structure, and angles are in degrees.", "free_energies": "A free energy adds to each method's energy the zero-point and thermal terms of a rigid rotor and harmonic oscillator, with Grimme's free-rotor entropy for soft modes, at 1 mol/L. Each state is the lowest arrangement that was found for it, with no symmetry number or entropy of conformers, so values are for one bond. Changes of conformer and of hydrogen bonds, the moves of protons away from an intermediate's centre or within the reactants' and products' complexes, and a metal's uptake of water are all taken to be fast.", "barriers_and_rates": "The barrier is the largest rise in free energy along the path, from the separate reactants, their complex, or any intermediate that is reached before that rise's top. B3LYP-D4, with estimated thermal terms, judges which minima off the path are so reached. But where such a minimum seemed deep enough to raise the barrier, and its way in lay within about 30 kJ/mol of that top, ωB97M-V at 25 °C settles it for all methods. Every method's barrier is along the path that is lowest by ωB97M-V, which needn't be its own lowest. Rates are Eyring's, with no tunnelling or recrossing. The continuum is that of pure water at 25 °C at every temperature, which is a rough stand-in for a hot or concentrated bath, and its own entropy is counted in the energy. Bringing molecules together costs a gas's entropy here, so a barrier from the separate reactants probably grows too fast with temperature, by roughly 15 kJ/mol in 100 K, and these rates give no reliable activation energy."}, "known_errors": "These calculations missed their check against measurements, in every method. On 31 measured rates of molecules in water, ωB97M-V's barriers are 13 kJ/mol (17%) off on average, which is over a hundredfold in rate. It orders 49 of 53 clearly different pairs of molecules' rates rightly, but its differences are about as far off as the measured ones are large. Against 19 etch rates of Si, Ge and their compounds, each taken as one site's barrier, it's 27 kJ/mol (30%) off, and orders only 16 of 21 clear pairs rightly, so it doesn't predict selectivities. Its 22 activation energies are 30 kJ/mol (51%) too low on average. No molecule tested an oxidation, fluoride's attack on Si, or any bond of Si or Ge but Si–O, and nothing tested HfO₂, ZrO₂, a low-k film or any III–V compound but AlN. For Si–Si and Si–H bonds, ωB97M-V's barriers are 4 kJ/mol (5%) off on average against five etch rates of silicon, in baths with no oxidant. In our oxidations by peroxides, ωB97M-V is on average 14 kJ/mol (about 12% of the barrier) above CCSD(T) at 100 highest saddles whose O–O is over 1.7 Å, by up to 49, but on average level with it at 292 shorter ones. So a barrier with a long O–O is probably too high, and its choice between two mechanisms with unlike O–O lengths is unreliable. The products' complex is the lowest oxidised form that was found, which may lie further steps beyond the last saddle. In our own tests, three new searches in place of the one, with an earlier and less thorough way of following them up, moved 102 barriers by 4 kJ/mol (6%) on average, 13 of them by over 10, and by at most 26. Converging and vibrating the structures again in a triple-zeta basis on every atom moved 21 smaller cases' barriers by 1.2 kJ/mol (1.4%) on average, and by at most 4. The forces leave out the grid's response. Adding it, on a finer grid, moved 34 structures' free energies by 0.3 kJ/mol on average (0.4% of a typical barrier), and by at most 3.", "separate_reactants": {"about": "The zero of every level is the cluster alone at 1 mol/L, and the etchant together with its waters at 1 mol/L, each in the continuum. That leaves out the coming together of C₂H₄O₃ and HF from a dilute bath, whose free energy is +7 kJ/mol by ωB97M-V at 1 mol/L, from three waters round each.", "cluster": {"centre": "Si2", "centre's_charge": 0.39, "centre's_neighbours": [{"atoms": "Si2–H6", "group": "H, which leaves", "length_ang": 1.487, "bond_order": 0.96, "charge": -0.13}, {"atoms": "Si2–Si1", "group": "SiH₃", "length_ang": 2.348, "bond_order": 1.01, "charge": 0.39, "angle_from_the_leaving_atom": 110}, {"atoms": "Si2–H7", "group": "H", "length_ang": 1.487, "bond_order": 0.96, "charge": -0.13, "angle_from_the_leaving_atom": 109}, {"atoms": "Si2–H8", "group": "H", "length_ang": 1.487, "bond_order": 0.96, "charge": -0.13, "angle_from_the_leaving_atom": 109}], "highest_filled_eV": -10.248, "lowest_empty_eV": 1.155}, "etchant_with_its_waters": {"molecules": "C₂H₄O₃ + HF + 3 H₂O", "highest_filled_eV": -11.069}}, "mechanism": "oxidation in one step", "lowest_path_found": [{"point": "the reactants' complex", "molecules": "C₂H₄O₃ + Si₂H₆ + HF + 3 H₂O", "free_energy_at_25_C_kJ_per_mol": {"ωB97M-V": 28.8, "PBE0-D3(BJ)": 27.1, "r²SCAN-D4": 29.2, "LC-ωPBE-D3(BJ)": 26.4, "ωB97M-V in C-PCM": 33.3}, "energy_without_thermal_terms_by_ωB97M-V_kJ_per_mol": -16.6, "centre": "Si2", "centre's_charge": 0.38, "centre's_neighbours": [{"atoms": "Si2–H3", "group": "H, which leaves", "length_ang": 1.487, "bond_order": 0.97, "charge": -0.12}, {"atoms": "Si2–Si1", "group": "SiH₃", "length_ang": 2.347, "bond_order": 1.01, "charge": 0.39, "angle_from_the_leaving_atom": 110}, {"atoms": "Si2–H16", "group": "H", "length_ang": 1.484, "bond_order": 0.96, "charge": -0.13, "angle_from_the_leaving_atom": 108}, {"atoms": "Si2–H17", "group": "H", "length_ang": 1.487, "bond_order": 0.97, "charge": -0.13, "angle_from_the_leaving_atom": 108}]}, {"point": "saddle 1", "what": "Between the two ends of its descents, Si2–O4 forms, H3–O4 forms, Si2–H3 breaks, O4–O5 breaks and H25 moves from O4 to O11.", "unstable_mode_per_cm": "688i", "that_mode_mostly_changes": ["H3–O4"], "free_energy_at_25_C_kJ_per_mol": {"ωB97M-V": 139.4, "PBE0-D3(BJ)": 124.2, "r²SCAN-D4": 101.0, "LC-ωPBE-D3(BJ)": 156.2, "ωB97M-V in C-PCM": 150.3}, "energy_without_thermal_terms_by_ωB97M-V_kJ_per_mol": 92.8, "centre": "Si2", "centre's_charge": 0.61, "centre's_neighbours": [{"atoms": "Si2–H3", "group": "H, which leaves", "length_ang": 1.564, "bond_order": 0.67, "charge": -0.12}, {"atoms": "Si2–Si1", "group": "SiH₃", "length_ang": 2.357, "bond_order": 0.96, "charge": 0.32, "angle_from_the_leaving_atom": 125}, {"atoms": "Si2–O4", "group": "O(O)", "length_ang": 1.827, "bond_order": 0.43, "charge": -0.57, "hydrogen_bonds_accepted": 0, "angle_from_the_leaving_atom": 62}, {"atoms": "Si2–H16", "group": "H", "length_ang": 1.494, "bond_order": 0.91, "charge": -0.18, "angle_from_the_leaving_atom": 120}, {"atoms": "Si2–H17", "group": "H", "length_ang": 1.539, "bond_order": 0.8, "charge": -0.24, "angle_from_the_leaving_atom": 92}], "other_changing_bonds": [{"atoms": "H3–O4", "length_ang": 1.751, "bond_order": 0.19}, {"atoms": "O4–O5", "length_ang": 1.664, "bond_order": 0.68}]}, {"point": "the products' complex", "molecules": "C₂H₄O₂ + Si₂H₆O + HF + 3 H₂O", "free_energy_at_25_C_kJ_per_mol": {"ωB97M-V": -391.3, "PBE0-D3(BJ)": -392.5, "r²SCAN-D4": -387.5, "LC-ωPBE-D3(BJ)": -397.1, "ωB97M-V in C-PCM": -390.0}, "energy_without_thermal_terms_by_ωB97M-V_kJ_per_mol": -444.2, "centre": "Si2", "centre's_charge": 0.86, "centre's_neighbours": [{"atoms": "Si2–H3", "group": "H(O), which leaves", "length_ang": 2.312, "bond_order": 0, "charge": 0.39}, {"atoms": "Si2–Si1", "group": "SiH₃", "length_ang": 2.352, "bond_order": 0.97, "charge": 0.34}, {"atoms": "Si2–O4", "group": "OH", "length_ang": 1.672, "bond_order": 0.73, "charge": -0.88, "hydrogen_bonds_accepted": 1}, {"atoms": "Si2–H16", "group": "H", "length_ang": 1.487, "bond_order": 0.91, "charge": -0.16}, {"atoms": "Si2–H17", "group": "H", "length_ang": 1.483, "bond_order": 0.93, "charge": -0.15}]}], "barrier": {"at_25_C_kJ_per_mol": {"ωB97M-V": 139.4, "PBE0-D3(BJ)": 124.2, "r²SCAN-D4": 101.0, "LC-ωPBE-D3(BJ)": 156.2, "ωB97M-V in C-PCM": 150.3}, "range_over_the_methods_kJ_per_mol": 55.2, "that_range_as_percent_of_ωB97M-V's_barrier": 40, "by_ωB97M-V_it_runs": "from the separate reactants to saddle 1", "its_parts_by_ωB97M-V_kJ_per_mol": {"energy_in_a_vacuum": 121.5, "the_continuum": -28.7, "zero_point_energy": -0.2, "thermal_enthalpy": 0.8, "minus_T_times_entropy": 46.0}, "the_same_rise_by_the_structures'_B3LYP-D4_kJ_per_mol": 130.6}, "rates": [{"celsius": 25, "barrier_by_ωB97M-V_kJ_per_mol": 139.4, "log10_of_the_rate_per_second_with_1_mol_per_L_of_etchant_with_its_parts_together": {"ωB97M-V": -11.6, "PBE0-D3(BJ)": -9.0, "r²SCAN-D4": -4.9, "LC-ωPBE-D3(BJ)": -14.6, "ωB97M-V in C-PCM": -13.5}}, {"celsius": 80, "barrier_by_ωB97M-V_kJ_per_mol": 148.4, "log10_of_the_rate_per_second_with_1_mol_per_L_of_etchant_with_its_parts_together": {"ωB97M-V": -9.1, "PBE0-D3(BJ)": -6.8, "r²SCAN-D4": -3.4, "LC-ωPBE-D3(BJ)": -11.6, "ωB97M-V in C-PCM": -10.7}}], "another_path": {"mechanism": "oxidation in several steps", "points": ["the reactants' complex", {"point": "saddle 2", "what": "Between the two ends of its descents, Si2–O4 forms.", "unstable_mode_per_cm": "40i", "that_mode_mostly_changes": ["Si2–O4"], "free_energy_at_25_C_kJ_per_mol": {"ωB97M-V": 122.9, "PBE0-D3(BJ)": 120.1, "r²SCAN-D4": 119.7, "LC-ωPBE-D3(BJ)": 124.5, "ωB97M-V in C-PCM": 144.7}, "energy_without_thermal_terms_by_ωB97M-V_kJ_per_mol": 70.8, "centre": "Si2", "centre's_charge": 0.45, "centre's_neighbours": [{"atoms": "Si2–H3", "group": "H, which leaves", "length_ang": 1.485, "bond_order": 0.95, "charge": -0.14}, {"atoms": "Si2–Si1", "group": "SiH₃", "length_ang": 2.339, "bond_order": 1.0, "charge": 0.39, "angle_from_the_leaving_atom": 116}, {"atoms": "Si2–O4", "group": "O(O)", "length_ang": 2.446, "bond_order": 0.13, "charge": -0.63, "hydrogen_bonds_accepted": 0, "angle_from_the_leaving_atom": 73}, {"atoms": "Si2–H16", "group": "H", "length_ang": 1.489, "bond_order": 0.92, "charge": -0.17, "angle_from_the_leaving_atom": 114}, {"atoms": "Si2–H17", "group": "H", "length_ang": 1.512, "bond_order": 0.88, "charge": -0.2, "angle_from_the_leaving_atom": 102}], "other_imaginary_modes_counted_as_real_per_cm": ["31i"]}, {"point": "intermediate 1", "what": "an adduct", "molecules": "Si₂C₂H₉O₃⁻ + HF + H₃O⁺ + 2 H₂O", "free_energy_at_25_C_kJ_per_mol": {"ωB97M-V": 110.3, "PBE0-D3(BJ)": 106.0, "r²SCAN-D4": 104.1, "LC-ωPBE-D3(BJ)": 111.1, "ωB97M-V in C-PCM": 123.9}, "energy_without_thermal_terms_by_ωB97M-V_kJ_per_mol": 57.1, "centre": "Si2", "centre's_charge": 0.54, "centre's_neighbours": [{"atoms": "Si2–H3", "group": "H, which leaves", "length_ang": 1.497, "bond_order": 0.88, "charge": -0.18}, {"atoms": "Si2–Si1", "group": "SiH₃", "length_ang": 2.356, "bond_order": 0.97, "charge": 0.32, "angle_from_the_leaving_atom": 127}, {"atoms": "Si2–O4", "group": "O(O)", "length_ang": 1.947, "bond_order": 0.34, "charge": -0.57, "hydrogen_bonds_accepted": 0, "angle_from_the_leaving_atom": 77}, {"atoms": "Si2–H16", "group": "H", "length_ang": 1.583, "bond_order": 0.72, "charge": -0.29, "angle_from_the_leaving_atom": 92}, {"atoms": "Si2–H17", "group": "H", "length_ang": 1.491, "bond_order": 0.92, "charge": -0.17, "angle_from_the_leaving_atom": 119}]}, {"point": "saddle 3", "what": "Between the two ends of its descents, H3–O4 forms, Si2–H3 breaks, O4–O5 breaks and H18 moves from F9 to O8.", "unstable_mode_per_cm": "526i", "that_mode_mostly_changes": ["H3–O4", "O4–O5"], "free_energy_at_25_C_kJ_per_mol": {"ωB97M-V": 141.7, "PBE0-D3(BJ)": 122.0, "r²SCAN-D4": 100.7, "LC-ωPBE-D3(BJ)": 154.2, "ωB97M-V in C-PCM": 155.3}, "energy_without_thermal_terms_by_ωB97M-V_kJ_per_mol": 98.0, "centre": "Si2", "centre's_charge": 0.66, "centre's_neighbours": [{"atoms": "Si2–H3", "group": "H, which leaves", "length_ang": 1.582, "bond_order": 0.62, "charge": -0.21}, {"atoms": "Si2–Si1", "group": "SiH₃", "length_ang": 2.363, "bond_order": 0.94, "charge": 0.33, "angle_from_the_leaving_atom": 95}, {"atoms": "Si2–O4", "group": "O(O)", "length_ang": 1.77, "bond_order": 0.54, "charge": -0.54, "hydrogen_bonds_accepted": 0, "angle_from_the_leaving_atom": 67}, {"atoms": "Si2–H16", "group": "H", "length_ang": 1.53, "bond_order": 0.74, "charge": -0.27, "angle_from_the_leaving_atom": 159}, {"atoms": "Si2–H17", "group": "H", "length_ang": 1.511, "bond_order": 0.85, "charge": -0.21, "angle_from_the_leaving_atom": 95}], "other_changing_bonds": [{"atoms": "H3–O4", "length_ang": 1.847, "bond_order": 0.15}, {"atoms": "O4–O5", "length_ang": 1.603, "bond_order": 0.76}, {"atoms": "O8–H18", "length_ang": 1.373, "bond_order": 0.27}, {"atoms": "F9–H18", "length_ang": 1.029, "bond_order": 0.53}]}, "the products' complex"], "barrier_at_25_C_kJ_per_mol": {"ωB97M-V": 141.7, "PBE0-D3(BJ)": 122.0, "r²SCAN-D4": 119.7, "LC-ωPBE-D3(BJ)": 154.2, "ωB97M-V in C-PCM": 155.3}}, "rival_saddles": [{"between_the_same_states_as": "saddle 1", "point": "saddle 4", "what": "Between the two ends of its descents, Si2–O4 forms, H3–O11 forms, Si2–H3 breaks, O4–O5 breaks and H25 moves from O11 to O8.", "unstable_mode_per_cm": "780i", "that_mode_mostly_changes": ["Si2–H3", "O4–O5"], "free_energy_at_25_C_kJ_per_mol": {"ωB97M-V": 151.6, "PBE0-D3(BJ)": 117.5, "r²SCAN-D4": 83.5, "LC-ωPBE-D3(BJ)": 169.8, "ωB97M-V in C-PCM": 153.9}, "energy_without_thermal_terms_by_ωB97M-V_kJ_per_mol": 115.7, "centre": "Si2", "centre's_charge": 0.45, "centre's_neighbours": [{"atoms": "Si2–H3", "group": "H, which leaves", "length_ang": 1.599, "bond_order": 0.6, "charge": 0.01}, {"atoms": "Si2–Si1", "group": "SiH₃", "length_ang": 2.349, "bond_order": 0.99, "charge": 0.42, "angle_from_the_leaving_atom": 105}, {"atoms": "Si2–O4", "group": "OH(O)", "length_ang": 2.847, "bond_order": 0.13, "charge": -0.44, "hydrogen_bonds_accepted": 0, "angle_from_the_leaving_atom": 13}, {"atoms": "Si2–H16", "group": "H", "length_ang": 1.481, "bond_order": 0.96, "charge": -0.11, "angle_from_the_leaving_atom": 107}, {"atoms": "Si2–H17", "group": "H", "length_ang": 1.483, "bond_order": 0.96, "charge": -0.11, "angle_from_the_leaving_atom": 105}], "other_changing_bonds": [{"atoms": "O4–O5", "length_ang": 1.786, "bond_order": 0.56}]}], "net_reaction": {"about": "That bond's reaction with the neutral reagent, between separate molecules in the continuum with no explicit water, each at 1 mol/L but for water, which is pure. The path's own products may differ from these, as by taking up water. Against eight measured equilibria, ωB97M-V's net reactions are 28 kJ/mol (109%) too favourable for the four in which HF replaces a borate's OH, and 6 (47%) off on average for the rest.", "smiles": "CC(=O)OO + [SiH3][SiH3] >> CC(=O)O + O[SiH2][SiH3]", "free_energy_at_25_C_kJ_per_mol": {"ωB97M-V": -409.5, "PBE0-D3(BJ)": -400.2, "r²SCAN-D4": -394.8, "LC-ωPBE-D3(BJ)": -411.0, "CCSD(T)": -418.4, "ωB97M-V in C-PCM": -405.1}, "energy_without_thermal_terms_by_ωB97M-V_kJ_per_mol": -417.9}, "starts_in_the_search": 9008, "doubts": ["Some of these results are doubtful; see the notes after them."], "series": ["Si–H, with H or SiH₃ on the centre, in which what changes is the number of SiH₃ groups on the centre", "Si(SiH₃)–H, with H or OH on the centre, in which what changes is the number of OH groups on the centre", "Si(SiH₃)–H, with H or F on the centre, in which what changes is the number of F groups on the centre", "SiH₂(SiH₃)–H with each etchant"], "structures_ang": {"the separate cluster": ["Si 0.959 0.636 -0.232", "Si -0.959 -0.636 0.233", "H 0.786 1.385 -1.506", "H 1.211 1.614 0.860", "H 2.148 -0.247 -0.360", "H -1.225 -1.594 -0.873", "H -0.777 -1.407 1.492", "H -2.143 0.249 0.387"], "the reactants' complex": ["Si -1.038 -1.842 2.770", "Si 0.466 -0.078 3.135", "H 0.059 0.697 4.337", "O -0.044 -0.929 -0.889", "O -1.262 -0.405 -0.369", "C -1.298 0.946 -0.302", "C -2.550 1.398 0.382", "O -0.418 1.668 -0.724", "F 1.948 0.687 -3.943", "O 2.163 1.383 -1.671", "O 2.707 -0.812 -0.170", "O -0.268 -0.821 -3.483", "H -1.102 -2.690 3.990", "H -0.598 -2.693 1.635", "H -2.402 -1.325 2.490", "H 0.513 0.846 1.975", "H 1.836 -0.612 3.363", "H -1.057 -0.332 -3.765", "H -2.915 2.311 -0.106", "H -3.321 0.618 0.382", "H -2.288 1.639 1.426", "H 2.067 0.996 -2.945", "H 1.238 1.484 -1.343", "H 2.517 0.626 -1.133", "H -0.171 -0.885 -1.899", "H 1.743 -0.964 -0.126", "H 0.494 -0.265 -3.764", "H 2.981 -0.646 0.746"], "saddle 1": ["Si 2.621 -0.078 -0.040", "Si 1.896 1.869 1.073", "H 0.687 1.947 2.063", "O 0.210 1.982 0.378", "O 0.042 2.057 -1.275", "C -0.537 1.018 -1.764", "C -0.664 0.998 -3.260", "O -0.962 0.072 -1.063", "F -2.121 -1.922 -1.861", "O 0.370 -1.072 3.074", "O -1.493 -0.335 1.469", "O -2.868 -2.385 0.780", "H 4.111 -0.101 -0.119", "H 2.109 -0.262 -1.427", "H 2.228 -1.305 0.718", "H 2.442 3.111 0.446", "H 2.905 1.756 2.230", "H -1.632 -1.087 -1.604", "H -0.092 0.136 -3.638", "H -1.722 0.844 -3.524", "H -0.289 1.922 -3.713", "H -2.516 -3.219 1.132", "H 0.712 -0.329 3.597", "H 1.141 -1.410 2.586", "H -1.131 -0.010 0.589", "H -0.717 -0.603 2.083", "H -2.688 -2.414 -0.183", "H -2.045 -1.178 1.253"], "the products' complex": ["Si -1.249 2.939 -1.179", "Si -0.756 1.510 -2.982", "H 1.194 0.549 -2.195", "O 0.302 0.288 -2.553", "O -0.621 -1.883 -1.424", "C -0.796 -1.905 -0.122", "C -1.420 -3.166 0.392", "O -0.489 -0.958 0.608", "F 2.521 1.030 -1.412", "O 0.301 -1.369 3.258", "O 1.336 1.032 0.611", "O 2.526 0.160 2.813", "H -2.281 3.922 -1.612", "H -0.043 3.687 -0.740", "H -1.784 2.168 -0.027", "H -0.193 2.290 -4.117", "H -1.982 0.813 -3.441", "H -0.236 -1.013 -1.767", "H -2.472 -3.191 0.065", "H -0.917 -4.042 -0.043", "H -1.376 -3.199 1.487", "H 1.997 1.034 -0.407", "H -0.102 -1.251 2.368", "H -0.347 -1.002 3.879", "H 0.632 0.341 0.512", "H 1.863 0.763 1.422", "H 1.752 -0.385 3.109", "H 2.640 0.839 3.497"], "saddle 2": ["Si -1.593 -0.745 3.139", "Si -1.454 -2.188 1.304", "H -0.725 -3.464 1.521", "O 0.899 -1.619 1.650", "O 1.222 -0.266 1.280", "C 1.701 -0.089 0.078", "C 1.946 -1.253 -0.817", "O 1.929 1.101 -0.239", "F 2.299 1.811 -2.530", "O -1.514 1.005 -1.133", "O -0.329 2.548 0.463", "O -0.244 1.134 -3.304", "H -3.002 -0.534 3.584", "H -0.849 -1.287 4.308", "H -1.041 0.599 2.820", "H -1.147 -1.522 0.009", "H -2.869 -2.662 1.067", "H 2.196 1.489 -1.581", "H 2.398 -0.913 -1.756", "H 0.992 -1.763 -1.015", "H 2.599 -1.977 -0.310", "H 0.587 2.198 0.385", "H -1.420 0.093 -0.791", "H -0.986 1.061 -2.039", "H -0.594 2.366 1.380", "H -1.054 1.649 -0.441", "H 0.677 1.429 -3.130", "H -0.624 1.798 -3.902"], "intermediate 1": ["Si 1.510 -0.944 0.808", "Si 1.305 1.403 0.840", "H 0.078 2.193 1.180", "O 0.417 1.580 -0.883", "O 1.057 0.891 -1.978", "C 0.314 -0.070 -2.494", "C 0.974 -0.773 -3.635", "O -0.808 -0.346 -2.060", "F -2.242 -2.152 -2.999", "O -2.308 0.657 0.077", "O -2.034 -0.353 2.342", "O -0.367 0.877 3.825", "H 0.564 -1.558 1.784", "H 2.882 -1.280 1.293", "H 1.323 -1.678 -0.474", "H 1.779 1.361 2.350", "H 2.517 2.128 0.362", "H -1.656 -1.448 -2.652", "H 1.082 -1.835 -3.366", "H 0.315 -0.711 -4.514", "H 1.955 -0.342 -3.865", "H 0.479 1.080 3.362", "H -1.621 0.420 -0.591", "H -2.243 1.621 0.171", "H -1.721 -1.269 2.238", "H -2.101 0.079 1.371", "H -0.114 0.323 4.582", "H -1.336 0.146 2.928"], "saddle 3": ["Si 3.115 2.360 1.475", "Si 1.088 1.146 1.438", "H 0.624 1.583 2.886", "O -0.531 1.860 1.472", "O -1.288 2.040 0.070", "C -1.937 0.974 -0.299", "C -2.652 1.122 -1.611", "O -1.954 -0.072 0.369", "F -2.756 -2.158 -0.497", "O 1.001 -2.885 1.105", "O -0.273 -2.781 -1.105", "O 0.532 -0.608 -2.139", "H 2.881 3.802 1.163", "H 4.104 1.870 0.467", "H 3.788 2.325 2.807", "H 1.011 0.910 -0.072", "H 1.428 -0.272 1.832", "H -2.480 -1.234 -0.138", "H -2.235 0.383 -2.312", "H -3.716 0.885 -1.457", "H -2.543 2.132 -2.023", "H 1.379 -0.708 -2.604", "H 0.495 -3.301 1.823", "H 1.163 -1.970 1.407", "H -1.241 -2.651 -0.912", "H 0.215 -2.848 -0.197", "H 0.719 0.003 -1.391", "H 0.064 -1.907 -1.555"], "saddle 4": ["Si -1.748 3.581 -0.058", "Si -1.088 1.875 -1.533", "H -1.058 0.549 -0.640", "O -1.016 -0.788 -0.529", "O -0.989 -2.543 -0.202", "C -0.287 -2.847 0.849", "C -0.288 -4.333 1.147", "O 0.332 -2.049 1.558", "F 2.969 0.446 -0.958", "O 1.061 -1.102 -2.105", "O 0.231 0.608 2.134", "O 1.895 1.942 0.573", "H -1.820 4.861 -0.810", "H -0.768 3.701 1.047", "H -3.087 3.249 0.489", "H 0.268 2.032 -2.107", "H -2.076 1.605 -2.605", "H -0.229 -0.896 -1.166", "H -0.757 -4.481 2.132", "H -0.829 -4.913 0.390", "H 0.756 -4.674 1.208", "H 2.518 1.091 -0.283", "H 1.785 -0.537 -1.752", "H 0.915 -0.795 -3.013", "H 0.197 -0.334 1.836", "H -0.681 0.928 2.063", "H 1.256 1.448 1.173", "H 2.537 2.372 1.160"]}, "notes_on_the_results": {"doubts": ["By PBE0-D3(BJ) and r²SCAN-D4, saddle 4 is lower than saddle 1, so their own lowest path would cross that one."]}, "run_times": ["search by a learned potential (OrbMol-v2) plus a model of solvation, 2 runs (28 atoms): 277 to 758 s each on 32 vCPUs (AMD EPYC, Intel Xeon).", "convergence of saddles, with the descents to their ends, by B3LYP-D4 in C-PCM water, in PySCF, 5 runs (28 atoms): 865 to 2,506 s each on 8 vCPUs (AMD EPYC, Intel Xeon).", "relaxation of the lowest candidates by B3LYP-D4 in C-PCM water, in PySCF, 4 runs (28 atoms): 369 to 786 s each on 8 vCPUs (AMD EPYC, Intel Xeon).", "vibrations by B3LYP-D4 in C-PCM water, in PySCF, 9 runs (20 to 28 atoms): 291 to 1,491 s each on 16 vCPUs (AMD EPYC, Intel Xeon).", "def2-TZVPD single points in PySCF, in four functionals in SMD water, and in ωB97M-V also in C-PCM and a vacuum, 17 runs (8 to 28 atoms): 44 to 1,430 s each on 4 vCPUs (AMD EPYC, Intel Xeon).", "search by a learned potential (OrbMol-v2) plus a model of solvation, 4 runs (8 to 9 atoms): 21 to 279 s each on 4 vCPUs (AMD EPYC).", "relaxation of the lowest candidates by B3LYP-D4 in C-PCM water, in PySCF, 6 runs (8 to 20 atoms): 16 to 468 s each on 4 vCPUs (AMD EPYC).", "vibrations by B3LYP-D4 in C-PCM water, in PySCF, 4 runs (8 to 9 atoms): 44 to 72 s each on 4 vCPUs (AMD EPYC).", "search by a learned potential (OrbMol-v2) plus a model of solvation, 2 runs (20 atoms): 445 to 1,059 s each on 16 vCPUs (AMD EPYC)."]}